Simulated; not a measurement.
{"formula": "Cs3Bi2Br9", "space_group": "P-3m1", "property": "point defect", "of": {"defect": "interstitial Br"}, "method": {"name": "DD-RSH-CAM supercell at one k-point, with the atoms held where r²SCAN+rVV10 left them after a search in PBEsol, and corrected for its size", "program": "VASP 6.6.1, with our DFT code for the band gap and the permittivities, and pydefect 0.10.1 for the correction"}, "notes": ["VASP then ran DD-RSH-CAM on four of the defect's structures and on the perfect cell, with the atoms held. Those are the states that were stable in r²SCAN or might become so, and the hybrid hasn't tested any other charge. The valence-band top is the perfect cell's highest level, moved by r²SCAN's step from its k-point to the true top, and the gap of 4.0 eV is DD-RSH-CAM's by our DFT code. These values leave out spin–orbit coupling, which narrows the ground state's gap by 0.85 eV. DD-RSH-CAM's share of exact exchange falls from 100% at short range to 26% at long range, which is the inverse of the crystal's electronic permittivity, and is half way between at 0.4 Å.", "The exact exchange is cut off at 8.0 Å, the radius of a sphere of the supercell's volume, but the nearest images lie only 9.8 Å apart. A bond's or an ion's electrons spread over an Å or two, so they partly exchange with their own copies, which lowers the valence band, and can put a level in DD-RSH-CAM too high in the gap by perhaps 0.2 eV.", "Only its likeliest places were calculated, so a lower one may have been missed.", "The remaining notes are on the crystal's structure and ground state.", "Without spin–orbit coupling, the gap in r²SCAN+rVV10 of a compound of Pb, Bi or Po can be far wider than the real one, as it is in PbTe and Bi₂Te₃.", "With spin–orbit coupling a gap in r²SCAN+rVV10 is usually too narrow, so it needn't be nearer the real one than the gap without."], "caution": "Some of these results are doubtful; see the notes after them.", "structure": {"cell": {"a": 7.896, "c": 9.798}, "sites": [["Cs", "1a", 0, 0, 0], ["Cs", "2d", "1/3", "2/3", 0.336], ["Bi", "2d", "1/3", "2/3", 0.8068], ["Br", "3e", 0.5, 0, 0], ["Br", "6i", 0.1638, 0.8362, 0.6593]], "relaxed_in": "r²SCAN+rVV10", "starting_structure": "a measured one from the Crystallography Open Database"}, "values": {"stable_charges": null, "transition_levels": null}, "ground_state": {"method": "r²SCAN+rVV10", "program": "our DFT code", "energy_above_hull_meV_per_atom": 0, "magnetic_order": "none"}, "notes_on_the_results": {"notes": ["Charges from +1 to −1 were calculated, in a supercell of 56 atoms whose images lie 9.8 Å apart. There, at one mean-value k-point, away from Γ, VASP relaxed nine defect structures with PBEsol, and then, with r²SCAN+rVV10, the best at each charge that the defect held. A relaxation stops, often at its first step in the second functional, once it is predicted to gain under 4 meV more in the first or 8 meV in the second, and that gain is counted. One that runs out of steps may have up to 50 meV left. The size correction (after Kumagai and Oba) uses a static permittivity taken as 9.5 to 9.7 by axis. In our DFT code's perturbation theory with r²SCAN a polar vibration is too near zero in frequency to fix the permittivity, and that vibration is taken as real and very soft.", "Its levels in DD-RSH-CAM aren't settled, since the exact exchange reaches too far for a supercell of this shape.", "Counting from the valence-band top, the study from r²SCAN+rVV10's energies, in HSE06's gap of 3.1 eV, has (+1/0) unsettled at 0.03 eV; (0/−1) at 1.29 eV. That puts (0/−1) 1.84 eV below HSE06's conduction-band bottom. That study's energy at a charge of 0 isn't plain r²SCAN's, whose self-interaction tends to spread a carrier. The trapped hole's energy is taken from its orbital, as calculated in the same structure without that carrier.", "These further numbers aren't settled. By DD-RSH-CAM's own states, at +1, 0 and −1, the metastable (0/−1) lies 1.12 eV above the valence-band top, and (+1/−1) lies 1.28 eV above the valence-band top.", "Another form of this crystal is 4 meV per atom lower, so this one may be unstable to a distortion that this supercell can't hold."], "on_the_method": {"known_error": "This sort of defect wasn't checked systematically, but donors' levels deeper than 0.1 eV were 0.4 eV from measured ones on average, and anion vacancies' 0.2 eV."}}, "run_times": {"this_property": ["Our DFT code, r²SCAN DFPT permittivity and Born charges with their ground state (14 atoms, 36 k-points, further k-points of its own for the field's response): 15 s on 16 vCPUs (AMD EPYC).", "Our DFT code, RPA@r²SCAN dielectric matrix at one q-point with its ground state (14 atoms, 1 k-point, 2,207 empty bands, 100 eV screening cutoff): 48 s on 16 vCPUs (AMD EPYC).", "Our DFT code, DD-RSH-CAM single point (14 atoms, 18 k-points): 1.7 min on 16 vCPUs (AMD EPYC).", "Our DFT code, DD-RSH-CAM's screened stand-in single point with band energies (14 atoms, 18 k-points, bands at 2 k-points): 1.9 min on 16 vCPUs (Intel Xeon).", "Our DFT code, r²SCAN single point, 2 runs (14 atoms): 8 s (18 k-points) and 23 s (100 k-points) on 4 vCPUs (AMD EPYC).", "Our DFT code, r²SCAN single point with band energies (14 atoms, 18 k-points, bands at 45 k-points): 11 s on 16 vCPUs (AMD EPYC).", "Our DFT code, r²SCAN single point with band energies (14 atoms, 18 k-points, bands at 15 k-points): 18 s on 4 vCPUs (AMD EPYC).", "Our DFT code, HSE06 single point with band energies (14 atoms, 18 k-points, bands at 2 k-points): 85 s on 16 vCPUs (Intel Xeon).", "Our DFT code, r²SCAN single point with band energies (14 atoms, 36 k-points, bands at 4 k-points): 14 s on 4 vCPUs (Intel Xeon).", "Our DFT code, r²SCAN DFPT Γ-point phonons, permittivity and Born charges with their ground state (14 atoms, 36 k-points, further k-points of its own for the field's response): 56 s on 16 vCPUs (Intel Xeon).", "pydefect, finite-size charge corrections, 18 runs: 2 to 4 s each on 4 vCPUs (AMD EPYC), summing to 43 s.", "Its runs, timed or not, include those on the perfect crystal, and the semilocal search for the defect's structures."]}}